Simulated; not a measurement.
{"formula": "Ag2HgGeSe3S", "space_group": "Cm", "property": "Seebeck coefficient against doping and temperature", "of": {"carriers": "holes"}, "method": {"name": "Boltzmann equation at a constant relaxation time, on r²SCAN's bands with spin–orbit coupling and without rVV10", "program": "The DFT code and BoltzTraP2 26.3.1", "known_error": "In our tests on 18 doped crystals with gaps under 1 eV in r²SCAN, it missed 76 measured coefficients by 24 μV/K in the median, and nine in ten by under 100."}, "notes": ["BoltzTraP2 interpolated the bands from 337 k-points that symmetry leaves distinct, and misses further points near the edges by about 1 meV.", "The undoped values hang on the gap, and the coefficient above all on the assumption that electrons and holes have the same relaxation time. At 300 K they hold only for a perfect crystal, since a real one's defects can outnumber so few carriers.", "Each mass is that of one parabolic band with as many holes and the same conductivity or Seebeck coefficient. Those are of the holes alone, and count the undoped crystal's own among them.", "The values without an axis are for grains of all orientations side by side. In so low a symmetry the axes are the conductivity's principal ones, which are found anew at each doping and temperature.", "While one sign of carrier conducts, the coefficient depends on how the relaxation time changes with energy, and not on its length. The second set of values has scattering in proportion to the density of states, which in doped crystals missed measurements by more, nearly always falling short, and sometimes had the wrong sign.", "Doping only moves the Fermi level in the static crystal's bands, which is crude at 10²¹ per cm³. Phonon drag and polarons are left out, and whether the crystal can be so doped or so heated isn't calculated.", "The remaining notes are on the crystal's structure and ground state.", "r²SCAN+rVV10 puts Cu's and Ag's filled d levels too high, so such a compound's gap is typically 0.6 to 1.1 eV too narrow, and can close."], "caution": "Some of these results are doubtful; see the notes after them.", "structure": {"cell": {"a": 8.222, "b": 8.218, "c": 7.162, "beta": 124.41}, "sites": [["Ag", "4b", 0, 0.2248, 0], ["Hg", "2a", 0.5645, 0, 0.491], ["Ge", "2a", 1.0341, 0, 0.4804], ["Se", "2a", 0.6822, 0, 0.2178], ["Se", "4b", 0.1244, 0.2282, 0.7251], ["S", "2a", 0.1595, 0, 0.2761]], "relaxed_in": "r²SCAN+rVV10", "starting_structure": "a calculated one from the Open Quantum Materials Database"}, "values": {"net_doping_per_cm3": [1e+18, 1e+19, 1e+20, 1e+21], "seebeck_coefficient_microvolt_per_K": {"300 K": [476, 288, 148, 73], "600 K": [-43, 404, 264, 125], "900 K": [-123, 56, 317, 162]}, "seebeck_coefficient_with_scattering_by_density_of_states_microvolt_per_K": {"300 K": [358, 181, 40, 27], "600 K": [-292, -138, 119, 45], "900 K": [-171, -217, -87, 64]}, "seebeck_coefficient_by_axis_microvolt_per_K": {"best conducting": {"300 K": [461, 272, 132, 63], "600 K": [11, 391, 242, 108], "900 K": [-106, 81, 297, 144]}, "second": {"300 K": [494, 305, 154, 76], "600 K": [-81, 408, 269, 133], "900 K": [-131, 39, 321, 174]}, "third": {"300 K": [570, 383, 218, 91], "600 K": [-117, 447, 330, 151], "900 K": [-146, 28, 360, 184]}}, "conductivity_over_relaxation_time_1e18_per_ohm_m_s": {"300 K": [0.05, 0.47, 3.7, 25], "600 K": [0.14, 0.33, 2.9, 23], "900 K": [0.88, 0.68, 2.5, 20]}, "conductivity_over_relaxation_time_by_axis_1e18_per_ohm_m_s": {"best conducting": {"300 K": [0.1, 0.97, 6.8, 37], "600 K": [0.21, 0.57, 4.9, 33], "900 K": [1.2, 0.97, 3.8, 29]}, "second": {"300 K": [0.036, 0.35, 3.0, 21], "600 K": [0.12, 0.27, 2.4, 19], "900 K": [0.79, 0.59, 2.0, 18]}, "third": {"300 K": [0.011, 0.11, 1.3, 16], "600 K": [0.091, 0.15, 1.5, 16], "900 K": [0.65, 0.48, 1.6, 15]}}, "undoped_seebeck_coefficient_microvolt_per_K": {"300 K": -339, "600 K": -190, "900 K": -136}, "undoped_seebeck_coefficient_with_scattering_by_density_of_states_microvolt_per_K": {"300 K": -527, "600 K": -254, "900 K": -164}, "undoped_seebeck_coefficient_by_axis_microvolt_per_K": {"best conducting": {"300 K": -238, "600 K": -156, "900 K": -120}, "second": {"300 K": -428, "600 K": -215, "900 K": -142}, "third": {"300 K": -451, "600 K": -224, "900 K": -157}}, "undoped_conductivity_over_relaxation_time_1e18_per_ohm_m_s": {"300 K": 0.0029, "600 K": 0.19, "900 K": 0.93}, "undoped_conductivity_over_relaxation_time_by_axis_1e18_per_ohm_m_s": {"best conducting": {"300 K": 0.0043, "600 K": 0.26, "900 K": 1.3}, "second": {"300 K": 0.0026, "600 K": 0.17, "900 K": 0.84}, "third": {"300 K": 0.0019, "600 K": 0.13, "900 K": 0.7}}, "undoped_carriers_of_each_sign_per_cm3": {"300 K": 9900000000000000.0, "600 K": 8.1e+17, "900 K": 5e+18}, "fermi_level_below_the_valence_band_top_eV": {"300 K": [-0.07, -0.01, 0.07, 0.2], "600 K": [-0.22, -0.12, 0.01, 0.18], "900 K": [-0.3, -0.24, -0.07, 0.14]}, "conductivity_mass_in_electron_masses": {"300 K": [0.57, 0.59, 0.77, 1.1], "600 K": [0.88, 0.89, 0.96, 1.2], "900 K": [1.1, 1.1, 1.2, 1.4]}, "seebeck_mass_in_electron_masses": {"300 K": [0.88, 0.93, 1.3, 2.5], "600 K": [1.6, 1.6, 1.8, 2.4], "900 K": [2.0, 2.0, 2.1, 2.3]}, "highest_power_factor_over_relaxation_time_1e10_W_per_m_K2_s": {"300 K": 13, "600 K": 36, "900 K": 54}, "doping_at_that_power_factor_per_cm3": {"300 K": 9e+20, "600 K": 1e+21, "900 K": 1e+21}, "seebeck_coefficient_at_that_power_factor_microvolt_per_K": {"300 K": 76, "600 K": 127, "900 K": 162}, "with_a_coefficient_of_at_least_100_microvolt_per_K": {"highest_power_factor_over_relaxation_time_1e10_W_per_m_K2_s": {"300 K": 11}, "doping_at_that_power_factor_per_cm3": {"300 K": 4e+20}, "seebeck_coefficient_at_that_power_factor_microvolt_per_K": {"300 K": 101}}, "gap_of_these_bands_eV": 0.31}, "ground_state": {"method": "r²SCAN+rVV10", "program": "dft", "energy_above_hull_meV_per_atom": 24, "magnetic_order": "none"}, "notes_on_the_results": {"notes": ["The undoped crystal's own electrons and holes change the coefficient by 10 μV/K or more up to 10¹⁹ per cm³ at 600 K and up to 10²⁰ at 900 K, and the second set's often at heavier doping and lower temperature too. Those values, of which some even have their sign reversed, hang on the gap, and on giving electrons and holes the same relaxation time. r²SCAN usually makes a gap too narrow. HSE06 gives these bands a gap of 0.82 eV.", "The bands have a gap of 0.31 eV, against a gap of 0.32 eV without spin–orbit coupling.", "Within 0.3 eV of their top, the valence bands have maxima at Γ (one valley), at the zone-boundary point k = (1, 0, −0.5) (one valley, 0.07 eV lower) and at a point near k = (0.03, 0, −0.07) (2 valleys, with one spin, 0.16 eV lower). Here k is in the reciprocal axes of the conventional cell. Valleys with a barrier of under 15 meV between them count as one. Where the coupling parts the spins, a valley that is named for a point may lie beside it.", "The highest power factor is sought among the dopings of 10¹⁷ to 10²¹ per cm³ that give the coefficient the carriers' own sign, and leave the Fermi level within 0.5 eV of the gap. At 900 K it is still rising at one of those limits. At 300 K its coefficient is under 100 μV/K in size, so the carriers' own conduction of heat would leave a poor thermoelectric.", "The remaining notes are on the crystal's structure and ground state.", "The crystal's relaxation moved far from the starting structure."]}, "run_times": {"this_property": ["r²SCAN single point, 2 runs (8 atoms): 11 s (60 k-points) and 22 s (200 k-points) on 4 vCPUs (AMD EPYC).", "r²SCAN single point with band energies (8 atoms, 128 k-points, bands at 172 k-points): 17 s on 16 vCPUs (AMD EPYC).", "r²SCAN single point with band energies (8 atoms, 128 k-points, bands at 5 k-points): 13 s on 4 vCPUs (AMD EPYC).", "r²SCAN+SOC single point with band energies, 4 runs (8 atoms, 100 k-points): from 27 s (bands at 33 k-points) to 72 s (bands at 189 k-points) on 16 vCPUs (AMD EPYC), summing to 3.0 min.", "BoltzTraP2, band interpolation and Boltzmann transport (8 atoms, 12 bands, 337 irreducible k-points): 16 s on 4 vCPUs (AMD EPYC).", "BoltzTraP2, band interpolation and search for valleys (8 atoms, 12 bands, 337 irreducible k-points): 12 s on 4 vCPUs (AMD EPYC).", "Together these used 58 vCPU-minutes."]}}